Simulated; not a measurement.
{"material": "amorphous SiO₂/largely crystalline HfO₂ with an oxide layer of 50% Lu and 50% Pm", "family": "dipole layers between amorphous silica and largely crystalline hafnia", "design": {"dopant": "Lu", "codopant": "Pm", "share": 50}, "added_cations_1e14_per_cm2": {"Lu": 3.63, "Pm": 3.63}, "method": "Learned potentials made this structure. NEP89 quenched the two films, and PET-MAD relaxed them, and then, with every mass set to 25 u, melted the middle of the stack at 5000 K, held it at 3200 K for 4.5 ps, cooled it to 1400 K in 9 ps and then to 100 K, and relaxed it. r²SCAN in our DFT code at 500 eV (PAW, Γ point, dipole correction) then relaxed it for up to 12 steps, towards 0.12 eV/Å. Atoms tagged 0 stayed where the potentials put them, and those tagged 2 moved as one body. The undoped stacks' and crystalline oxides' values were calculated beforehand in our DFT code, with the same PAW files. A threshold shift is the vacuum step of a blank, which is the same stack with a layer of HfO₂, less this stack's. The learned potential is poor for open 4f shells, so it melted La in place of Pm, and only the DFT relaxation tells the two apart. There Pm is trivalent, with its 4f electrons held in the core, so their levels are left out of the gap.", "check_against_measurements": "This method missed its check: for six elements, differences between mean shifts were 0.32 V off, where 0.25 was allowed and predicting no change gives 0.44. That supports a large change's direction, and not its size. The other quantities are unchecked. No measured shift was compared for Lu. No measured shift was compared for Pm.", "limits": "There is no silicon channel, gate metal or fixed charge, and the layer was put at the interface by hand. The potentials have no explicit long-range electrostatics. PET-MAD's energies favour large dipoles more than r²SCAN's do, so it probably exaggerates differences between layers. The slab's free faces can set its gap. The melt's height is fixed by an assumed volume for each oxide, which the added thickness mostly repeats.", "note": "This is one small glass. Its step scatters from glass to glass by 0.6 to 1.2 V, depending on the layer, so only the mean of many is a prediction. A state's shares are as our DFT code divides it among the atoms, and another division would give other shares.", "caution": "Some of these results are doubtful; see the notes after them.", "zero_of_the_shifts": "The blank only adds HfO₂ to HfO₂, which should shift nothing, yet its vacuum step lies 0.26 ± 0.05 V from that of the stack with no layer, for an unknown cause. So the zero of these shifts is unsure by about that much, and those from the blank were mostly more negative than the measured ones.", "threshold_shift_of_all_cells_V": {"mean": -0.48, "standard_error": 0.073, "cells": 127, "mean_from_the_stack_with_no_layer": -0.215}, "r2SCAN": {"vacuum_step_hafnia_less_silica_eV": -0.914, "slab_gap_eV": 4.35, "highest_filled_state_shares": {"O": 0.91, "Si": 0.04, "Hf": 0.0, "Pm": 0.0, "Lu": 0.04}, "lowest_empty_state_shares": {"O": 0.43, "Si": 0.01, "Hf": 0.52, "Pm": 0.03, "Lu": 0.01}, "threshold_shift_V": -0.093, "largest_force_left_eV_per_angstrom": 0.066, "dopants": {"Lu": {"effective_coordination_number": 4.95, "oxygen_bond_angstrom": 2.179, "share_of_its_oxygens_on_Si": 0.56, "share_of_its_oxygens_on_Hf": 0.31}, "Pm": {"effective_coordination_number": 5.52, "oxygen_bond_angstrom": 2.433, "share_of_its_oxygens_on_Si": 0.27, "share_of_its_oxygens_on_Hf": 0.64}}, "Si_O_Si_bridges": 43, "oxygens_on_one_Si": 10, "O_O_bonds": 0}, "structure_from_the_learned_potentials": {"cell_angstrom": [10.5, 10.5, 29.0], "elements": "O Si O Si O O O O O O Si O Si O O O O Si O Si O O O Si O O Si O O O O Si Si Si O O Si O Si O O O O O O O Si Si Si O Si O Si Si O Si O O O O Si O Si Si O O O O O O Si O O Hf O O Hf Hf Hf Hf O Hf O O Hf O Hf Hf Hf Hf O Hf O O O Hf O O Hf Hf O O O O O O O O O O O Hf Hf O O O O O Hf O Hf Hf O Hf Hf O O O Hf O O O O O O O Hf O O O O O O O Pm O O Lu Lu Pm O O O O Pm Lu O O O Pm O Lu O O", "tags": "01110011101001001010010001100110000011100011000111010000011110111111101121121222211212222111122112211222212212121121222121121112222112111112121111111111111111111111", "positions_angstrom": [[3.092, 1.121, 7.666], [1.354, 8.969, 10.539], [5.41, 6.153, 9.682], [3.158, 1.37, 13.216], [2.183, 6.984, 5.874], [3.866, 6.94, 7.915], [1.64, 2.178, 9.83], [10.48, 8.332, 9.952], [1.704, 1.615, 12.513], [9.058, 6.115, 8.584], [3.649, 4.696, 11.6], [5.565, 9.463, 7.507], [1.804, 0.98, 8.631], [0.11, 5.854, 10.636], [3.583, 2.873, 5.851], [0.832, 9.074, 6.513], [8.342, 1.12, 10.342], [8.568, 6.41, 7.073], [1.905, 10.121, 9.539], [7.041, 9.083, 8.069], [3.903, 4.361, 8.148], [2.556, 7.864, 10.782], [1.005, 6.893, 8.186], [4.42, 4.039, 6.634], [9.868, 6.897, 6.184], [6.906, 8.567, 9.6], [5.484, 2.212, 11.405], [9.535, 0.22, 5.505], [8.294, 2.97, 8.134], [9.151, 1.219, 12.969], [2.7, 0.022, 14.078], [8.001, 0.454, 6.037], [0.483, 0.132, 6.239], [3.167, 1.306, 6.06], [6.786, 10.088, 5.3], [8.024, 4.979, 6.45], [3.666, 7.58, 11.937], [7.289, 6.586, 11.446], [7.366, 8.979, 13.781], [7.524, 7.674, 7.315], [7.779, 2.079, 5.859], [0.487, 0.898, 7.686], [4.247, 1.288, 11.994], [3.058, 8.174, 13.325], [7.997, 10.326, 7.567], [5.934, 3.531, 6.841], [3.774, 6.914, 6.27], [7.659, 2.472, 9.627], [1.32, 2.723, 11.359], [1.13, 9.517, 12.061], [7.532, 3.424, 6.783], [2.379, 3.852, 12.086], [3.947, 5.738, 9.022], [5.308, 9.598, 5.91], [4.627, 8.132, 5.559], [0.841, 7.464, 6.662], [4.285, 0.281, 5.493], [6.013, 2.048, 9.864], [9.492, 3.078, 15.696], [7.594, 9.696, 12.29], [8.068, 0.726, 11.921], [4.343, 5.45, 5.806], [10.39, 6.763, 9.375], [6.236, 7.342, 10.469], [7.788, 3.755, 10.529], [5.066, 8.102, 11.352], [10.43, 3.337, 11.778], [3.029, 5.317, 10.243], [6.746, 1.759, 12.363], [1.712, 0.873, 5.428], [1.8, 9.241, 13.508], [4.976, 3.76, 11.641], [3.713, 3.309, 21.694], [6.531, 0.196, 16.438], [0.266, 5.87, 19.181], [8.914, 8.556, 23.648], [1.358, 10.014, 19.112], [10.21, 3.305, 23.276], [2.299, 8.557, 22.176], [4.962, 3.305, 23.278], [6.434, 10.305, 21.886], [2.854, 0.662, 16.432], [1.221, 10.006, 17.128], [8.963, 6.804, 21.69], [8.597, 10.421, 19.37], [8.913, 1.558, 23.648], [10.21, 6.804, 23.276], [10.212, 10.304, 23.277], [7.547, 1.555, 22.173], [1.397, 5.41, 17.574], [2.271, 8.498, 20.1], [3.202, 3.005, 19.239], [6.474, 2.13, 15.686], [8.962, 10.304, 21.691], [3.664, 8.558, 23.652], [6.453, 8.055, 18.507], [2.51, 7.099, 17.696], [3.664, 5.062, 23.652], [2.298, 5.058, 22.177], [3.563, 7.018, 19.428], [8.136, 4.563, 13.65], [0.854, 5.055, 23.699], [3.664, 1.558, 23.651], [8.914, 5.057, 23.649], [1.185, 6.807, 21.887], [7.656, 5.175, 20.043], [8.964, 3.305, 21.69], [6.107, 8.554, 23.696], [7.665, 1.541, 20.087], [6.436, 3.305, 21.888], [1.218, 3.367, 18.188], [4.962, 10.304, 23.277], [10.219, 2.142, 17.473], [4.959, 8.537, 19.862], [6.106, 1.555, 23.699], [7.787, 8.554, 20.046], [1.185, 3.305, 21.889], [1.185, 10.307, 21.888], [7.548, 5.055, 22.173], [3.366, 10.282, 18.309], [2.297, 1.556, 22.177], [9.238, 6.876, 19.632], [10.375, 0.947, 19.198], [7.547, 8.556, 22.173], [4.654, 0.102, 19.758], [5.068, 2.134, 19.613], [1.184, 1.804, 15.97], [3.713, 10.306, 21.693], [4.961, 6.804, 23.277], [6.434, 6.805, 21.886], [3.714, 6.808, 21.692], [4.621, 10.357, 15.93], [8.666, 0.282, 17.337], [0.856, 8.556, 23.7], [8.677, 3.286, 18.18], [2.449, 1.342, 20.052], [7.017, 3.374, 19.36], [2.71, 4.721, 16.016], [6.094, 4.004, 17.745], [0.856, 1.554, 23.7], [2.989, 5.02, 19.634], [6.106, 5.054, 23.698], [6.381, 10.27, 18.556], [8.194, 6.974, 17.907], [1.199, 3.59, 14.62], [5.067, 6.701, 18.071], [5.911, 8.224, 13.911], [9.018, 4.914, 11.577], [4.762, 3.632, 16.026], [4.469, 7.502, 15.806], [5.735, 5.502, 15.258], [10.43, 5.848, 16.323], [10.128, 8.781, 19.06], [3.507, 2.4, 14.416], [9.841, 8.546, 16.258], [8.051, 2.455, 14.225], [7.657, 10.18, 14.849], [6.409, 8.558, 16.61], [3.598, 2.318, 17.362], [8.115, 4.934, 16.539], [0.821, 8.744, 14.632], [6.776, 6.232, 13.521], [4.0, 6.027, 12.476], [8.334, 7.697, 14.168]]}, "structure_after_r2SCAN": {"cell_angstrom": [10.5, 10.5, 29.0], "elements": "O Si O Si O O O O O O Si O Si O O O O Si O Si O O O Si O O Si O O O O Si Si Si O O Si O Si O O O O O O O Si Si Si O Si O Si Si O Si O O O O Si O Si Si O O O O O O Si O O Hf O O Hf Hf Hf Hf O Hf O O Hf O Hf Hf Hf Hf O Hf O O O Hf O O Hf Hf O O O O O O O O O O O Hf Hf O O O O O Hf O Hf Hf O Hf Hf O O O Hf O O O O O O O Hf O O O O O O O Pm O O Lu Lu Pm O O O O Pm Lu O O O Pm O Lu O O", "tags": "01110011101001001010010001100110000011100011000111010000011110111111101121121222211212222111122112211222212212121121222121121112222112111112121111111111111111111111", "positions_angstrom": [[3.092, 1.121, 7.666], [1.313, 8.996, 10.502], [5.414, 6.138, 9.657], [3.076, 1.423, 13.094], [2.183, 6.984, 5.874], [3.866, 6.94, 7.915], [1.613, 2.229, 9.767], [10.441, 8.404, 9.861], [1.629, 1.665, 12.393], [9.058, 6.115, 8.584], [3.594, 4.731, 11.571], [5.565, 9.463, 7.507], [1.804, 0.98, 8.631], [0.09, 5.971, 10.666], [3.583, 2.873, 5.851], [0.832, 9.074, 6.513], [8.314, 1.167, 10.254], [8.568, 6.41, 7.073], [1.924, 10.142, 9.538], [7.041, 9.083, 8.069], [3.903, 4.361, 8.148], [2.492, 7.873, 10.749], [1.005, 6.893, 8.186], [4.42, 4.039, 6.634], [9.868, 6.897, 6.184], [6.892, 8.595, 9.59], [5.43, 2.236, 11.324], [9.535, 0.22, 5.505], [8.294, 2.97, 8.134], [9.141, 1.327, 12.844], [2.609, 0.094, 13.97], [8.001, 0.454, 6.037], [0.483, 0.132, 6.239], [3.167, 1.306, 6.06], [6.786, 10.088, 5.3], [8.024, 4.979, 6.45], [3.614, 7.614, 11.889], [7.277, 6.653, 11.373], [7.315, 9.18, 13.686], [7.524, 7.674, 7.315], [7.779, 2.079, 5.859], [0.487, 0.898, 7.686], [4.189, 1.31, 11.899], [3.04, 8.238, 13.279], [7.997, 10.326, 7.567], [5.934, 3.531, 6.841], [3.774, 6.914, 6.27], [7.609, 2.512, 9.594], [1.247, 2.79, 11.276], [1.065, 9.541, 12.011], [7.532, 3.424, 6.783], [2.304, 3.915, 12.055], [3.947, 5.738, 9.022], [5.308, 9.598, 5.91], [4.627, 8.132, 5.559], [0.841, 7.464, 6.662], [4.285, 0.281, 5.493], [5.964, 2.085, 9.784], [9.516, 3.376, 15.446], [7.609, 9.762, 12.162], [8.053, 0.797, 11.829], [4.343, 5.45, 5.806], [10.374, 6.815, 9.362], [6.196, 7.37, 10.414], [7.707, 3.797, 10.5], [5.008, 8.113, 11.269], [10.376, 3.444, 11.695], [2.983, 5.348, 10.209], [6.704, 1.8, 12.269], [1.712, 0.873, 5.428], [1.742, 9.272, 13.454], [4.902, 3.778, 11.581], [3.654, 3.642, 21.385], [6.449, 0.482, 16.224], [0.26, 6.216, 18.898], [8.855, 8.889, 23.34], [1.292, 10.312, 18.822], [10.152, 3.637, 22.968], [2.24, 8.89, 21.867], [4.904, 3.638, 22.969], [6.375, 10.638, 21.577], [2.824, 0.944, 16.198], [1.154, 10.289, 16.859], [8.904, 7.137, 21.382], [8.534, 10.731, 19.08], [8.854, 1.891, 23.339], [10.152, 7.137, 22.967], [10.153, 10.637, 22.968], [7.489, 1.888, 21.864], [1.359, 5.725, 17.266], [2.202, 8.804, 19.799], [3.156, 3.33, 18.988], [6.409, 2.406, 15.467], [8.904, 10.637, 21.382], [3.606, 8.891, 23.343], [6.408, 8.314, 18.249], [2.507, 7.397, 17.356], [3.605, 5.394, 23.344], [2.239, 5.391, 21.868], [3.503, 7.334, 19.137], [8.057, 4.76, 13.581], [0.796, 5.388, 23.39], [3.605, 1.891, 23.342], [8.855, 5.39, 23.34], [1.127, 7.14, 21.579], [7.608, 5.528, 19.738], [8.905, 3.638, 21.381], [6.048, 8.887, 23.388], [7.627, 1.87, 19.779], [6.377, 3.637, 21.579], [1.176, 3.705, 17.935], [4.903, 10.637, 22.969], [10.215, 2.468, 17.244], [4.904, 8.847, 19.579], [6.048, 1.888, 23.39], [7.747, 8.854, 19.754], [1.126, 3.638, 21.58], [1.126, 10.64, 21.58], [7.49, 5.388, 21.864], [3.313, 10.58, 18.058], [2.239, 1.889, 21.868], [9.192, 7.161, 19.328], [10.319, 1.25, 18.931], [7.489, 8.888, 21.865], [4.623, 0.417, 19.484], [5.03, 2.442, 19.341], [1.143, 2.07, 15.769], [3.654, 10.639, 21.384], [4.903, 7.137, 22.968], [6.375, 7.138, 21.577], [3.655, 7.141, 21.384], [4.571, 10.605, 15.693], [8.61, 0.557, 17.057], [0.797, 8.888, 23.392], [8.649, 3.632, 17.892], [2.384, 1.676, 19.752], [6.989, 3.705, 19.068], [2.616, 4.956, 15.712], [6.074, 4.319, 17.465], [0.797, 1.887, 23.392], [2.932, 5.355, 19.358], [6.048, 5.387, 23.39], [6.34, 10.572, 18.309], [8.166, 7.248, 17.582], [1.203, 3.775, 14.402], [5.022, 6.974, 17.826], [5.853, 8.453, 13.761], [8.938, 5.015, 11.511], [4.733, 3.896, 15.804], [4.444, 7.766, 15.632], [5.62, 5.81, 15.111], [10.339, 6.158, 16.101], [10.058, 9.073, 18.72], [3.413, 2.475, 14.281], [9.748, 8.807, 16.119], [8.05, 2.609, 14.082], [7.579, 10.462, 14.649], [6.334, 8.851, 16.386], [3.565, 2.621, 17.128], [8.16, 5.204, 16.267], [0.782, 8.741, 14.559], [6.736, 6.458, 13.447], [3.949, 6.066, 12.431], [8.272, 7.927, 14.179]]}, "notes_on_the_results": {"known_limit": "Where our DFT code holds a lanthanide's 4f shell in the core, it uses pslibrary's PAW files with an added f projector. That projector was set by agreement with VASP, so a repeat in VASP isn't wholly independent. "}, "run_times": ["melt and quench of 2 cells with the learned potential PET-MAD, 64 runs (164 atoms): 2,799 to 5,466 s each on 4 vCPUs (AMD EPYC, Intel Xeon).", "r²SCAN relaxation in our DFT code, 128 runs (164 atoms): 192 to 1,588 s each on 16 vCPUs (AMD EPYC, Intel Xeon).", "HSE06 single point in our DFT code, 4 runs (164 atoms): 889 to 1,066 s each on 16 vCPUs (Intel Xeon)."]}